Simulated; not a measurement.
{"material": "amorphous SiO₂/largely crystalline HfO₂ with an oxide layer of 75% Ca and 25% P", "family": "dipole layers between amorphous silica and largely crystalline hafnia", "design": {"dopant": "P", "codopant": "Ca", "share": 75}, "added_cations_1e14_per_cm2": {"Ca": 5.44, "P": 1.81}, "method": "Learned potentials made this structure. NEP89 quenched the two films, and PET-MAD relaxed them, and then, with every mass set to 25 u, melted the middle of the stack at 5000 K, held it at 3200 K for 4.5 ps, cooled it to 1400 K in 9 ps and then to 100 K, and relaxed it. r²SCAN at 500 eV (PAW, Γ point, dipole correction) then relaxed it for up to 12 steps, towards 0.12 eV/Å. Atoms tagged 0 stayed where the potentials put them, and those tagged 2 moved as one body. The undoped stacks' and crystalline oxides' values were calculated beforehand in the DFT code, with the same PAW files. A threshold shift is the vacuum step of a blank, which is the same stack with a layer of HfO₂, less this stack's. In trials with P alone, no chain of bonds joined the silica to the hafnia in 3 of 16 cells. The shift of such a cell is that of two separate faces with the oxide between them, and not of a bonded gate stack.", "check_against_measurements": "This method missed its check: for six elements, differences between mean shifts were 0.32 V off, where 0.25 was allowed and predicting no change gives 0.44. That supports a large change's direction, and not its size. The other quantities are unchecked. No measured shift was compared for Ca. No measured shift was compared for P.", "limits": "There is no silicon channel, gate metal or fixed charge, and the layer was put at the interface by hand. The potentials have no explicit long-range electrostatics. PET-MAD's energies favour large dipoles more than r²SCAN's do, so it probably exaggerates differences between layers. The slab's free faces can set its gap. The melt's height is fixed by an assumed volume for each oxide, which the added thickness mostly repeats.", "note": "This is one small glass. Its step scatters from glass to glass by 0.6 to 1.2 V, depending on the layer, so only the mean of many is a prediction. A state's shares are as the DFT code divides it among the atoms, and another division would give other shares.", "zero_of_the_shifts": "The blank only adds HfO₂ to HfO₂, which should shift nothing, yet its vacuum step lies 0.26 ± 0.05 V from that of the stack with no layer, for an unknown cause. So the zero of these shifts is unsure by about that much, and those from the blank were mostly more negative than the measured ones.", "threshold_shift_of_all_cells_V": {"mean": -0.69, "standard_error": 0.088, "cells": 128, "mean_from_the_stack_with_no_layer": -0.425}, "r2SCAN": {"vacuum_step_hafnia_less_silica_eV": -0.877, "slab_gap_eV": 3.943, "highest_filled_state_shares": {"O": 0.94, "Si": 0.04, "Hf": 0.0, "Ca": 0.02, "P": 0.0}, "lowest_empty_state_shares": {"O": 0.4, "Si": 0.0, "Hf": 0.6, "Ca": 0.0, "P": 0.0}, "threshold_shift_V": -0.749, "largest_force_left_eV_per_angstrom": 0.089, "dopants": {"Ca": {"effective_coordination_number": 4.23, "oxygen_bond_angstrom": 2.301, "share_of_its_oxygens_on_Si": 0.25, "share_of_its_oxygens_on_Hf": 0.58}, "P": {"effective_coordination_number": 3.82, "oxygen_bond_angstrom": 1.534, "share_of_its_oxygens_on_Si": 0.12, "share_of_its_oxygens_on_Hf": 0.38}}, "Si_O_Si_bridges": 46, "oxygens_on_one_Si": 4, "O_O_bonds": 0}, "structure_from_the_learned_potentials": {"cell_angstrom": [10.5, 10.5, 29.0], "elements": "O Si O O O O O O O O O O O Si Si Si O O Si Si O O O O Si Si O Si Si O Si O Si O O O O Si O Si Si O O O Si O O O O O Si O O O O O O O Si O Si O Si O O Si Si Si Si O O O O Hf O O O Hf O O O Hf O O Hf O O Hf Hf O O Hf O O O O Hf O O O O Hf Hf O Hf O Hf Hf O Hf O O O Hf O O Hf O O Hf O O O Hf Hf O Hf O O O O Hf Hf O O Hf O O O O O Hf O O O O O O Ca Ca O O Ca O P Ca O Ca O O Ca O P", "tags": "1001100011101111001100100000111001101100011111010110100111100001110011001211212221112211222111111221212222212112122211212211211122122112211122211111111111111111111", "positions_angstrom": [[7.373, 9.12, 11.927], [8.002, 7.991, 5.988], [7.133, 3.147, 7.358], [8.073, 6.437, 9.367], [5.149, 5.286, 13.075], [8.863, 3.274, 5.451], [6.727, 7.056, 5.601], [1.797, 2.548, 8.437], [9.514, 7.443, 11.984], [2.839, 6.638, 15.216], [3.568, 5.293, 10.835], [3.029, 1.208, 6.523], [9.9, 10.082, 12.042], [6.015, 10.042, 11.695], [9.732, 3.431, 11.486], [1.797, 7.5, 14.439], [7.755, 9.486, 5.326], [6.931, 1.698, 5.102], [5.011, 4.919, 11.559], [3.09, 9.79, 13.002], [6.109, 5.636, 7.734], [7.339, 0.576, 7.462], [1.277, 6.461, 10.758], [2.779, 5.827, 8.339], [5.842, 5.8, 6.146], [6.678, 1.872, 8.229], [9.803, 2.257, 7.906], [6.895, 0.259, 5.903], [4.64, 8.808, 9.306], [0.781, 6.51, 13.559], [0.254, 6.351, 12.05], [10.271, 7.116, 8.119], [10.006, 3.238, 6.588], [2.003, 0.303, 12.255], [8.161, 3.135, 11.8], [5.298, 10.439, 5.905], [6.056, 5.571, 10.489], [6.769, 2.427, 11.257], [10.113, 4.796, 7.034], [2.876, 5.554, 6.739], [8.895, 7.682, 8.777], [7.137, 2.03, 9.741], [10.319, 3.468, 10.014], [5.485, 9.899, 10.18], [8.937, 8.88, 11.473], [0.037, 2.177, 12.276], [8.03, 8.326, 7.572], [5.436, 3.305, 11.406], [1.516, 6.285, 6.154], [2.418, 8.353, 13.127], [0.53, 0.687, 11.671], [4.183, 9.732, 8.071], [6.492, 1.055, 12.082], [0.881, 2.665, 5.939], [4.234, 6.1, 6.016], [9.103, 8.852, 9.866], [0.844, 8.488, 15.345], [3.393, 7.906, 9.917], [2.742, 6.368, 9.933], [3.01, 3.944, 6.546], [10.464, 6.344, 6.695], [6.355, 4.455, 5.331], [4.367, 0.51, 7.109], [10.087, 4.836, 12.167], [0.514, 0.933, 10.06], [6.468, 6.307, 9.146], [2.219, 2.569, 6.858], [7.271, 3.165, 5.746], [0.372, 2.242, 9.107], [5.775, 7.741, 8.975], [9.401, 7.14, 5.689], [5.075, 1.674, 8.011], [7.672, 10.029, 19.598], [9.182, 10.088, 23.47], [8.024, 9.331, 16.504], [0.336, 7.239, 20.306], [5.682, 8.625, 22.077], [9.128, 6.009, 19.72], [2.182, 0.848, 21.89], [2.183, 3.373, 22.079], [7.433, 0.882, 23.846], [7.298, 8.566, 18.242], [2.066, 7.275, 18.37], [7.409, 7.342, 20.136], [7.432, 7.506, 22.367], [3.931, 6.132, 23.838], [5.488, 0.316, 15.681], [1.987, 5.853, 19.743], [2.183, 10.09, 23.472], [3.934, 8.94, 23.898], [9.18, 0.842, 21.888], [5.678, 0.601, 19.754], [8.822, 2.06, 18.092], [7.502, 6.237, 15.938], [2.386, 1.75, 17.959], [5.664, 7.221, 18.147], [7.216, 3.322, 18.701], [3.933, 0.882, 23.842], [2.183, 8.623, 22.08], [3.956, 1.961, 20.182], [5.683, 6.099, 21.885], [3.885, 8.528, 18.565], [3.932, 2.257, 22.371], [9.182, 3.368, 22.082], [5.683, 4.842, 23.467], [7.429, 3.692, 23.897], [3.931, 7.508, 22.369], [8.812, 0.75, 16.483], [7.431, 8.94, 23.894], [3.987, 3.073, 17.949], [5.419, 4.401, 18.742], [0.434, 3.689, 23.897], [7.506, 4.766, 20.145], [5.683, 10.091, 23.47], [9.184, 8.619, 22.079], [0.43, 6.13, 23.847], [9.342, 0.73, 19.753], [5.78, 1.911, 18.197], [9.186, 6.092, 21.886], [2.243, 0.718, 19.777], [2.177, 6.096, 21.888], [3.933, 3.692, 23.897], [0.219, 4.841, 19.543], [0.477, 8.619, 18.784], [0.432, 7.503, 22.372], [5.603, 9.686, 18.311], [5.803, 6.029, 19.787], [10.016, 10.259, 17.985], [0.433, 8.939, 23.898], [7.432, 6.133, 23.838], [2.646, 4.407, 18.627], [2.182, 4.84, 23.47], [7.431, 2.255, 22.372], [0.42, 9.937, 20.288], [3.947, 6.98, 20.17], [0.433, 2.254, 22.371], [5.682, 3.374, 22.076], [3.372, 10.334, 14.527], [4.27, 3.514, 16.124], [0.496, 2.0, 20.124], [5.685, 0.848, 21.89], [9.183, 4.84, 23.471], [0.43, 0.88, 23.842], [7.416, 1.992, 20.269], [5.268, 8.436, 14.737], [3.924, 9.898, 20.086], [8.521, 4.952, 17.933], [8.007, 1.684, 14.978], [4.904, 6.084, 15.135], [0.58, 3.189, 18.078], [0.059, 1.406, 15.812], [2.14, 9.721, 18.373], [9.274, 7.662, 15.598], [9.446, 4.675, 15.657], [4.642, 9.613, 15.409], [9.727, 2.852, 14.394], [4.598, 9.76, 12.426], [5.861, 2.381, 15.04], [9.259, 7.519, 18.197], [3.758, 9.146, 16.583], [1.768, 0.037, 16.285], [7.118, 3.787, 16.44], [8.138, 4.935, 16.402]]}, "structure_after_r2SCAN": {"cell_angstrom": [10.5, 10.5, 29.0], "elements": "O Si O O O O O O O O O O O Si Si Si O O Si Si O O O O Si Si O Si Si O Si O Si O O O O Si O Si Si O O O Si O O O O O Si O O O O O O O Si O Si O Si O O Si Si Si Si O O O O Hf O O O Hf O O O Hf O O Hf O O Hf Hf O O Hf O O O O Hf O O O O Hf Hf O Hf O Hf Hf O Hf O O O Hf O O Hf O O Hf O O O Hf Hf O Hf O O O O Hf Hf O O Hf O O O O O Hf O O O O O O Ca Ca O O Ca O P Ca O Ca O O Ca O P", "tags": "1001100011101111001100100000111001101100011111010110100111100001110011001211212221112211222111111221212222212112122211212211211122122112211122211111111111111111111", "positions_angstrom": [[7.374, 9.139, 11.924], [8.002, 7.991, 5.988], [7.133, 3.147, 7.358], [8.075, 6.434, 9.36], [5.165, 5.36, 13.099], [8.863, 3.274, 5.451], [6.727, 7.056, 5.601], [1.797, 2.548, 8.437], [9.533, 7.474, 11.976], [2.849, 6.903, 15.262], [3.567, 5.317, 10.856], [3.029, 1.208, 6.523], [9.887, 10.118, 12.047], [6.043, 10.105, 11.689], [9.728, 3.502, 11.487], [1.819, 7.714, 14.412], [7.755, 9.486, 5.326], [6.931, 1.698, 5.102], [5.013, 4.96, 11.586], [3.103, 9.964, 12.998], [6.109, 5.636, 7.734], [7.339, 0.576, 7.462], [1.284, 6.494, 10.737], [2.779, 5.827, 8.339], [5.842, 5.8, 6.146], [6.678, 1.872, 8.229], [9.803, 2.257, 7.906], [6.895, 0.259, 5.903], [4.659, 8.817, 9.306], [0.888, 6.634, 13.527], [0.295, 6.419, 12.058], [10.271, 7.116, 8.119], [10.006, 3.238, 6.588], [1.977, 0.436, 12.263], [8.143, 3.28, 11.733], [5.298, 10.439, 5.905], [6.046, 5.593, 10.493], [6.778, 2.495, 11.251], [10.113, 4.796, 7.034], [2.876, 5.554, 6.739], [8.895, 7.682, 8.777], [7.122, 2.08, 9.731], [10.342, 3.525, 10.019], [5.508, 9.905, 10.178], [8.941, 8.904, 11.473], [-0.028, 2.241, 12.306], [8.03, 8.326, 7.572], [5.431, 3.343, 11.445], [1.516, 6.285, 6.154], [2.492, 8.503, 13.095], [0.485, 0.764, 11.703], [4.183, 9.732, 8.071], [6.596, 1.095, 12.039], [0.881, 2.665, 5.939], [4.234, 6.1, 6.016], [9.1, 8.858, 9.863], [0.885, 8.779, 15.234], [3.415, 7.91, 9.907], [2.751, 6.382, 9.932], [3.01, 3.944, 6.546], [10.464, 6.344, 6.695], [6.355, 4.455, 5.331], [4.367, 0.51, 7.109], [10.147, 4.882, 12.213], [0.471, 0.988, 10.087], [6.468, 6.312, 9.146], [2.219, 2.569, 6.858], [7.271, 3.165, 5.746], [0.366, 2.281, 9.117], [5.791, 7.751, 8.961], [9.401, 7.14, 5.689], [5.075, 1.674, 8.011], [7.807, 10.619, 19.695], [9.328, 10.668, 23.565], [8.141, 9.929, 16.612], [0.478, 7.825, 20.402], [5.827, 9.205, 22.172], [9.277, 6.591, 19.801], [2.327, 1.428, 21.985], [2.328, 3.953, 22.174], [7.578, 1.462, 23.941], [7.424, 9.158, 18.355], [2.198, 7.85, 18.464], [7.56, 7.924, 20.234], [7.576, 8.086, 22.462], [4.076, 6.713, 23.933], [5.511, 0.71, 15.518], [2.133, 6.448, 19.849], [2.328, 10.67, 23.566], [4.079, 9.521, 23.993], [9.326, 1.422, 21.982], [5.816, 1.188, 19.841], [8.984, 2.623, 18.173], [7.589, 6.771, 16.074], [2.528, 2.324, 18.049], [5.81, 7.808, 18.275], [7.363, 3.898, 18.78], [4.078, 1.462, 23.937], [2.328, 9.203, 22.174], [4.103, 2.543, 20.265], [5.828, 6.679, 21.98], [4.035, 9.094, 18.661], [4.077, 2.838, 22.466], [9.327, 3.948, 22.177], [5.828, 5.422, 23.562], [7.574, 4.272, 23.992], [4.076, 8.089, 22.463], [8.989, 1.315, 16.561], [7.576, 9.52, 23.988], [4.12, 3.654, 18.061], [5.552, 4.958, 18.881], [0.579, 4.269, 23.992], [7.664, 5.357, 20.202], [5.828, 10.671, 23.565], [9.329, 9.2, 22.174], [0.575, 6.71, 23.942], [9.489, 1.313, 19.848], [5.918, 2.479, 18.259], [9.331, 6.672, 21.981], [2.389, 1.292, 19.863], [2.322, 6.677, 21.983], [4.078, 4.272, 23.991], [0.372, 5.431, 19.664], [0.621, 9.199, 18.89], [0.577, 8.083, 22.467], [5.73, 10.284, 18.386], [5.946, 6.604, 19.892], [10.172, 10.828, 18.07], [0.578, 9.519, 23.993], [7.577, 6.713, 23.933], [2.784, 4.99, 18.743], [2.327, 5.421, 23.565], [7.576, 2.835, 22.467], [0.565, 10.52, 20.383], [4.084, 7.563, 20.265], [0.578, 2.834, 22.466], [5.827, 3.955, 22.171], [3.369, 10.548, 14.508], [4.409, 4.078, 16.224], [0.635, 2.582, 20.213], [5.83, 1.429, 21.984], [9.328, 5.42, 23.565], [0.575, 1.46, 23.937], [7.555, 2.579, 20.35], [5.308, 8.746, 14.782], [4.065, 10.477, 20.176], [8.738, 5.481, 17.986], [8.166, 2.274, 15.082], [4.9, 6.353, 15.128], [0.733, 3.791, 18.208], [0.231, 1.88, 15.828], [2.288, 10.293, 18.451], [9.318, 8.212, 15.733], [9.493, 5.199, 15.644], [4.691, 9.964, 15.385], [9.948, 3.387, 14.423], [4.607, 9.944, 12.416], [5.991, 2.844, 15.208], [9.396, 8.102, 18.285], [3.881, 9.6, 16.646], [1.917, 0.517, 16.34], [7.218, 4.335, 16.576], [8.252, 5.468, 16.483]]}, "run_times": ["melt and quench of 2 cells with the learned potential PET-MAD, 64 runs (163 atoms): 2,156 to 5,299 s each on 4 vCPUs (AMD EPYC, Intel Xeon).", "r²SCAN relaxation, 128 runs (163 atoms): 114 to 1,486 s each on 16 vCPUs (AMD EPYC, Intel Xeon).", "HSE06 single point, 4 runs (163 atoms): 415 to 686 s each on 16 vCPUs (AMD EPYC, Intel Xeon)."]}